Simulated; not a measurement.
{"property": "capture of carriers at a defect's level", "host": "silicon", "formula": "Si", "space_group": "Fd-3m", "defect": "B on a site of Si next to an interstitial Si", "symbol": "B_Si–Si_i", "level": "(+1/0)", "series": ["Capture at the levels of B_Si–Si_i in silicon", "Capture at the (+1/0) level of B_Si in silicon, alone and with a neighbouring defect", "Capture at the (+1/0) level of Si_i in silicon, alone and with a neighbouring defect"], "method": "Every value is calculated by DFT, and not measured, in our plane-wave PAW DFT code. Each is under its method's name: the screened hybrid HSE06; DD-r²SCAN, which is r²SCAN with a share of 1/ε∞ = 0.089 of unscreened exact exchange; the middle-range hybrid HISS; or plain r²SCAN, whose gap is too narrow. The cell has 216 sites, on r²SCAN's lattice, with a shifted 2×2×2 k-mesh and smooth cutoffs centred on 300 eV (HSE06, DD-r²SCAN, HISS and r²SCAN). Each charge's start came from a search of many sites, shapes and spins in r²SCAN and HSE06, on an earlier build. HSE06 relaxed those starts. To find two states that a downhill path joins, one charge's structure is then given the other charge and relaxed. Each method relaxed both states at those spins, and followed each along the line through the minima, with closed shells kept unpolarised. Lower electronic states were searched for at both minima's structures, and not at the other points. The points take a looser SCF tolerance than the default, which moved a test's energy by under 0.2 meV. Where the carrier leaves its orbital on the defect, the difference of the two curves is extended as a straight line. Levels have Kumagai and Oba's correction (Phys. Rev. B 89, 195205), and count from that method's own band edges. Cross-sections follow Alkauskas, Yan and Van de Walle (Phys. Rev. B 90, 075202), on each method's anharmonic curves. All take HSE06's electron–phonon coupling with the bands within 26 meV of the edge, uncorrected for the cell's charge, and a point charge's Sommerfeld factor at HSE06's harmonic mean mass. That analysis is by our own code. There is no spin–orbit coupling, dispersion term, vibrational entropy or narrowing of the gap by vibrations.", "lab_check": {"result": "This kind missed most of the marks that were set before it was compared with measurements. Only its levels passed. The figures are HSE06's, mostly for Si, Ge and GaN, and no gate oxide or silicon nitride was checked.", "levels": "Passed in HSE06 and DD-r²SCAN, and missed in the other two. 55 of 57 were found, and missed by 0.13 eV on average (10% of the gap), and by up to 0.67. DD-r²SCAN's missed by 0.13, HISS's by 0.18 and r²SCAN's by 0.28. Differences within a host missed by 0.14 eV, which is 90% of their mean size, though those over 0.2 eV had the right sign in 93% of pairs. The only three in oxides (Ga₂O₃ and ZnO) were all about 0.4 eV too shallow (34 to 71% of their depth). HSE06's gaps of GaN and AlN are 8% too narrow, and the other hybrids' 5 to 16% too wide. Oxides' gaps may be further off.", "relaxation_energies": "Missed. 20 were too large by 0.17 eV on average (53% of the measured mean), as an offset and not a factor, and the other hybrids' were larger still. In GaN about 0.07 eV of that comes from how the measured ones are defined. Changes within a host were good to 28%, and those over 0.1 eV had the right sign in 96% of pairs. Ten phonon energies were 37% too low, largely as they leave out the ions beyond the cell.", "light": "Missed. All 16 energies were too low, by 0.45 eV on average (17%; DD-r²SCAN's missed by 12% and HISS's by 11%) and by up to 1.3 in ZnO, though changes over 0.2 eV within a host all had the right sign. Ten widths in GaN were within 11% on average, but their order was unreliable.", "cross_sections": "Missed badly. 30 of 44 got a value. The 16 that release under three times their relaxation energy were off by a median factor of 10, and by up to 10⁵. The other 14 were off by a median factor of about 6,000, and by up to 10¹⁰ or more, nearly all too low, as were all 7 at attractive centres.", "barriers": "Missed. The cross-sections' own had a value for only 11, which missed by 0.02 eV on average, or as much as their size. Of the 16 classical barriers on the curves, 8 were under 0.1 eV, and the rest were 0.12 to 2.3 eV. So a high barrier or a small cross-section here doesn't show that the real capture is slow."}, "known_error": "A random sample, of 69 levels of 25 defects, was repeated in HSE06 in a cell about twice as large, at one k-point. In gaps over 2 eV the levels moved by 0.3% of the gap on average, the relaxation energies by 1.5% of their mean and the barriers by 5% of theirs. In narrower gaps those were 1.3%, 7% and 27%, the last mostly in a few cases. Cross-sections typically moved under twofold, but at worst by over 10⁵ (in Ge). By the later, fuller set of those repeats, about one in nine distances between the minima, and one in seven Huang–Rhys factors, moved by 10% or more. Searching 26 crossings in all coordinates changed their barriers by about 20% of their mean, and lowered 5 by over 0.1 eV. In a small cell, VASP's HSE06 repeated 172 sums of the two relaxation energies to 0.3% of their mean in the wider gaps, and to 0.5% in the narrower. In one more it ended in another electronic state, and was 55% higher. A barrier that rests on an extended curve is rough. Searching 61 defects again, with three times the random moves, found a lower state at 7 of their 183 stable charges (4%).", "definitions": "Q is the mass-weighted distance along the straight line from the higher charge's minimum (x = 0) to the lower's (x = 1). A charge's relaxation energy is its energy at the other's structure above its own minimum. Its phonon energy is from the cell's curvature along Q about that minimum, and its Huang–Rhys factor counts the phonons in its relaxation. A barrier on the curves is the least classical energy at which the two states meet, with the carrier at its band's edge. Tunnelling or a crossing off the line can make a real activation energy far lower, and a repulsive centre's field adds to it. Marcus's is (released − λ)²/4λ, for the mean relaxation energy λ, where the two are within twofold. A capture is inverted if it releases more than the final charge's relaxation energy. Light's energies are vertical ones, between the level and that band's edge. They're given where they lie in the gap and both charges keep the carrier on the defect, and don't show that it glows. A width is at half height, for a Gaussian. It takes one vibration along the line for all those in the cell, and so is narrower than they would give wherever soft and stiff ones both take part. A cross-section is for direct capture by many phonons alone, into one final structure, and is the coefficient over √(3kT/m), with the density-of-states mass. It leaves out capture through excited or hydrogen-like states, other vibrations, Auger capture and light, so a real one can be far larger. The carrier is taken to be in its band, though many oxides trap holes by themselves. A host's atom between the sites, with an empty site beside it, has sometimes just swung aside by about 1 Å, with its bonds whole. A small v is a vacancy.", "notes_with_values_in_HSE06_unless_they_name_another_method": ["Some of these results are doubtful; see the notes after them."], "band_gap_eV": {"HSE06": 1.14, "DD-r²SCAN": 1.15, "HISS": 1.42, "r²SCAN": 0.77}, "level_above_valence_band_eV": {"HSE06": 0.98, "DD-r²SCAN": 0.89, "HISS": 1.1, "r²SCAN": 0.7}, "distance_between_the_minima_u½Å": {"HSE06": 4.79, "DD-r²SCAN": 4.78, "HISS": 4.71, "r²SCAN": 4.78}, "longest_move_of_an_atom_Å": {"HSE06": 0.57, "DD-r²SCAN": 0.58, "HISS": 0.58, "r²SCAN": 0.58}, "states": [{"charge": 1, "net_spin_μB": 0, "structure_in_HSE06": "One Si lies between the sites, with 1 B at 2.01 Å and 9 Si at 2.51 to 2.99 Å. One B lies on a 4-fold site of Si, with 5 Si at 2.01 to 2.25 Å. Those two atoms are 2.01 Å apart.", "relaxation_energy_eV": {"HSE06": 0.72, "DD-r²SCAN": 0.69, "HISS": 0.74, "r²SCAN": 0.64}, "phonon_energy_meV": {"HSE06": 29, "DD-r²SCAN": 29, "HISS": 28, "r²SCAN": 29}, "Huang_Rhys_factor": {"HSE06": 25.0, "DD-r²SCAN": 24.0, "HISS": 26.0, "r²SCAN": 22.0}}, {"charge": 0, "net_spin_μB": 1, "structure_in_HSE06": "One Si lies between the sites, with 1 B at 1.98 Å and 6 Si at 2.36 to 2.75 Å. One B lies 0.59 Å from a 4-fold site of Si, with 4 Si at 1.98 to 2.13 Å. Those two atoms are 1.98 Å apart.", "relaxation_is_a_rough_one_from_an_extended_curve_in": "HSE06, DD-r²SCAN, HISS and r²SCAN", "relaxation_energy_eV": {"HSE06": 0.65, "DD-r²SCAN": 0.68, "HISS": 0.84, "r²SCAN": 0.54}, "phonon_energy_meV": {"HSE06": 21, "DD-r²SCAN": 22, "HISS": 23, "r²SCAN": 21}, "Huang_Rhys_factor": {"HSE06": 31.0, "DD-r²SCAN": 31.0, "HISS": 36.0, "r²SCAN": 26.0}}], "electron_capture": {"reaction": "B_Si–Si_i(+1) + e⁻ → B_Si–Si_i(0)", "centre": "attractive", "energy_released_eV": {"HSE06": 0.16, "DD-r²SCAN": 0.25, "HISS": 0.32, "r²SCAN": 0.08}, "barrier_rests_on_an_extended_curve_in": "HSE06, DD-r²SCAN, HISS and r²SCAN", "barrier_on_the_curves_eV": {"HSE06": 0.15, "DD-r²SCAN": 0.12, "HISS": 0.13, "r²SCAN": 0.17}, "Marcus's_barrier_eV": {"HSE06": 0.1, "DD-r²SCAN": 0.07, "HISS": 0.07, "r²SCAN": 0.11}, "absorbed_light_that_frees_the_carrier_eV": {"HSE06": 0.87, "DD-r²SCAN": 0.94, "HISS": 1.05, "r²SCAN": 0.72}, "doubts_on_the_cross_section": "An attractive centre often captures much faster through its hydrogen-like states.", "direct_multiphonon_cross_section_at_300_K_cm²": {"HSE06": 8.3e-16, "DD-r²SCAN": 4e-15, "HISS": 2.2e-15, "r²SCAN": 4.4e-16}, "its_range_among_the_hybrids_in_decades": 0.7, "in_HSE06": {"coupling_eV_per_u½Å": 0.025, "coupling_taken_at": "B_Si–Si_i(0)", "Sommerfeld_factor_at_300_K": 7.4, "coefficient_at_300_K_cm³_per_s": 1.7e-08, "cross_section_cm²": {"150 K": 9.7e-18, "450 K": 3.1e-15}, "its_activation_energy_near_300_K_eV": 0.11}}, "hole_capture": {"reaction": "B_Si–Si_i(0) + h⁺ → B_Si–Si_i(+1)", "centre": "neutral", "energy_released_eV": {"HSE06": 0.98, "DD-r²SCAN": 0.89, "HISS": 1.1, "r²SCAN": 0.7}, "barrier_on_the_curves_eV": {"HSE06": 0.14, "DD-r²SCAN": 0.09, "HISS": 0.36, "r²SCAN": 0.0}, "Marcus's_barrier_eV": {"HSE06": 0.03, "DD-r²SCAN": 0.02, "HISS": 0.03, "r²SCAN": 0.0}, "emitted_light_eV": {"HSE06": 0.26, "DD-r²SCAN": 0.21, "HISS": 0.36, "r²SCAN": 0.05}, "its_width_at_0_K_eV": {"HSE06": 0.16, "DD-r²SCAN": 0.16, "HISS": 0.17}, "direct_multiphonon_cross_section_at_300_K_cm²": {"HSE06": 9.6e-17, "DD-r²SCAN": 2.8e-16, "HISS": 3.7e-18}, "its_range_among_the_hybrids_in_decades": 1.9, "in_HSE06": {"coupling_eV_per_u½Å": 0.016, "coupling_taken_at": "B_Si–Si_i(0)", "Sommerfeld_factor_at_300_K": 1.0, "coefficient_at_300_K_cm³_per_s": 1.5e-09, "cross_section_cm²": {"150 K": 2.4e-17, "450 K": 2.2e-16}, "its_activation_energy_near_300_K_eV": 0.05}}, "agreement_between_methods": {"the_level_lies": {"in the gap's upper half": "HSE06, DD-r²SCAN, HISS and r²SCAN"}, "the_lower_barrier_on_the_curves_is": {"neither, within 0.05 eV or both too high": "HSE06 and DD-r²SCAN", "the electron's": "HISS", "the hole's": "r²SCAN"}, "the_electron's_capture_is": {"not inverted": "HSE06, DD-r²SCAN, HISS and r²SCAN"}, "the_hole's_capture_is": {"inverted": "HSE06, DD-r²SCAN, HISS and r²SCAN"}, "range_of_λ_among_the_hybrids_as_percent_of_its_mean": 15}, "atoms_in_HSE06": {"orbital_that_takes_the_carrier": "By Löwdin's projections at x = 0.6 and one k-point, which can make like atoms differ, it has 23% on B1 (mostly p), 15% on Si3 (mostly p) and 6% on Si1 (mostly p), and 10% on the half of the atoms that is furthest from the defect.", "bonds_and_near_distances_that_change_most_Å_from_+1_to_0": ["Si3–B1 2.249 → 3.257", "Si6–Si1 2.530 → 2.749", "Si7–Si1 2.530 → 2.706", "Si8–Si1 2.531 → 2.706", "Si3–Si1 2.511 → 2.359", "Si3–Si6 2.475 → 2.351"], "columns": "atom | place at x = 0, in Å from the defect's middle | move to x = 1, in Å | moments at x = 0 and 1, in μB", "nearest_atoms": ["Si1 | 0.58 -0.58 -0.58 | -0.41 0.12 0.12 | 0.00 0.08", "B1 | -0.58 0.58 0.58 | 0.33 0.33 0.33 | 0.00 0.26", "Si2 | -1.79 1.79 1.79 | 0.04 0.08 0.08 | 0.00 0.04", "Si3 | -1.92 -0.69 -0.69 | -0.13 -0.31 -0.31 | 0.00 0.12", "Si4 | 0.69 1.93 -0.69 | 0.08 0.06 0.07 | 0.00 0.05", "Si5 | 0.70 -0.70 1.93 | 0.08 0.07 0.06 | 0.00 0.05", "Si6 | -0.59 -2.17 -2.17 | -0.03 -0.15 -0.15 | 0.00 0.04", "Si7 | 2.17 0.59 -2.17 | -0.09 -0.04 0.08 | 0.00 0.00", "Si8 | 2.17 -2.17 0.59 | -0.09 0.08 -0.04 | 0.00 0.00", "Si9 | 3.55 -0.81 -0.81 | -0.04 0.01 0.01 | 0.00 0.00", "Si10 | 0.81 -0.81 -3.55 | -0.03 -0.02 0.02 | 0.00 0.00", "Si11 | 0.81 -3.56 -0.81 | -0.03 0.02 -0.03 | 0.00 0.00"]}, "curves_in_HSE06": {"columns": "x | Q in u½Å | the cell's energy in eV above its own minimum, of B_Si–Si_i(+1) | of B_Si–Si_i(0). Brackets mark a point that the curve leaves out, as one charge's electrons are changing their state there or before it, and a dash one that wasn't obtained.", "points": ["-0.64 | -3.06 | 2.689 | –", "-0.53 | -2.52 | 1.467 | –", "-0.39 | -1.86 | 0.621 | –", "-0.32 | -1.54 | 0.375 | (0.458)", "0.00 | 0.00 | 0.000 | (0.146)", "0.20 | 0.96 | 0.061 | (0.164)", "0.40 | 1.91 | 0.191 | (0.244)", "0.60 | 2.87 | 0.347 | 0.151", "0.80 | 3.83 | 0.520 | 0.045", "1.00 | 4.79 | 0.716 | 0.000", "1.37 | 6.54 | 1.194 | 0.188", "1.64 | 7.86 | 1.714 | 0.614", "1.96 | 9.37 | (2.255) | 1.213", "2.48 | 11.89 | – | 2.829"]}, "host_crystal": {"primitive_cell_Å": ["0.0000 2.7221 -2.7221", "-2.7221 -2.7221 0.0000", "0.0000 2.7221 2.7221"], "supercell_matrix": [[-3, -6, -3], [-3, 0, 3], [-3, 0, -3]], "nearest_image_Å": 16.3, "means_over_directions_in_HSE06": {"optical_permittivity": 11.22, "static_permittivity": 11.2}, "masses_of_one_band_and_valley_in_HSE06": {"electron": {"density_of_states": 0.32, "harmonic_mean": 0.26}, "hole": {"density_of_states": 0.57, "harmonic_mean": 0.22}}}, "notes_on_the_results": {"notes_with_values_in_HSE06_unless_they_name_another_method": ["B_Si–Si_i(0) is never the lowest charge (a negative U), by at least 0.09 eV: +1 and -1 are equal at 0.89 eV from the valence band's edge.", "In HSE06 the carrier changes its orbital on the defect between the minima. The curves keep to one orbital, so barriers beyond that change are less sure.", "In DD-r²SCAN and HISS the curves leave out one or more points at or between the minima, from where the energy or slope breaks from their trend, so barriers beyond that are less sure."]}, "run_times": ["HSE06 relaxation and search for lower electronic states in our DFT code, 3 runs (217 atoms): 25 to 34 s each on one H100.", "HSE06 in our DFT code: both charges' relaxations, the points of both curves, and the searches for lower electronic states (217 atoms): 292 s on one H100.", "HSE06 relaxation of the perfect supercell, and band edges in the primitive cell, in our DFT code (216 atoms): 23 s on one H200.", "HSE06 electron–phonon couplings with the band edges in our DFT code (217 atoms): 222 s on one H100.", "DD-r²SCAN in our DFT code: both charges' relaxations, the points of both curves, and the searches for lower electronic states (217 atoms): 418 s on one H100.", "DD-r²SCAN relaxation of the perfect supercell, and band edges in the primitive cell, in our DFT code (216 atoms): 19 s on one H200.", "HISS in our DFT code: both charges' relaxations, the points of both curves, and the searches for lower electronic states (217 atoms): 403 s on one H100.", "HISS relaxation of the perfect supercell, and band edges in the primitive cell, in our DFT code (216 atoms): 29 s on one H100.", "r²SCAN in our DFT code: both charges' relaxations, the points of both curves, and the searches for lower electronic states (217 atoms): 2,495 s on 32 vCPUs (AMD EPYC 9755).", "r²SCAN relaxation of the perfect supercell, and band edges in the primitive cell, in our DFT code (216 atoms): 36 s on 32 vCPUs (AMD EPYC)."]}